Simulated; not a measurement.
{"formula": "RuSe2", "space_group": "Pa-3", "property": "the gap's shift by zero-point motion and by warming, and its slope", "method": {"name": "the gap with temperature, starting from the crystal as relaxed in r²SCAN", "program": "VASP 6.6.1; our DFT code; the learned potential PET-OMAD; the learned potential PET-MAD", "settings": {"functional": "r2SCAN"}, "run_in": "r²SCAN", "by_quantity": ["band gap: r²SCAN's gap plus its shift to 300 K, by r²SCAN's harmonic phonons, and in part a learned potential's expansion of a structure that it relaxed and DFT didn't", "slope of the gap with temperature, zero-point shift of the gap: r²SCAN's harmonic phonons, and in part a learned potential's expansion of a structure that it relaxed and DFT didn't"], "in_general": "Second-order perturbation theory (Allen, Heine and Cardona, non-adiabatic) shifts the ground state's band edges by PBEsol's or r²SCAN's harmonic phonons, corrected for long polar waves. Thermal expansion comes from a learned potential, which relaxes the crystal itself, and its effect from the ground state's method. Anharmonicity, spin–orbit coupling and excitons are omitted. PBE's zero-point shifts mostly lie within 25% of measured ones (Miglio and others, 2020), and slopes are usually too gentle. A run that names no functional takes r²SCAN where the tool allows that for the crystal, and otherwise PBEsol. In our tests on 15 crystals, r²SCAN's zero-point shifts were 40% over measured ones at the median. PBEsol's shifts are ABINIT's or Quantum ESPRESSO 7.5's, with our own pseudopotentials. r²SCAN's are VASP's, from displaced supercells. Our scripts join the sums and work out α, the expansion, supercells' force constants and, outside ABINIT, the longest waves."}, "structure": {"cell": {"a": 5.971}, "sites": [["Ru", "4a", 0, 0, 0], ["Se", "8c", 0.3803, 0.3803, 0.3803]], "relaxed_in": "r²SCAN", "starting_structure": "a measured one from the Crystallography Open Database"}, "values": {"zero-point_shift_of_the_gap_with_r²SCAN's_phonons_in_meV": -41, "shift_of_the_gap_at_300_K_from_the_static_crystal's_with_r²SCAN's_phonons_in_meV": -71, "change_of_the_gap_with_temperature_near_300_K_with_r²SCAN's_phonons_in_meV/K": -0.172, "change_of_the_gap_with_temperature_near_300_K_at_a_fixed_lattice_with_r²SCAN's_phonons_in_meV/K": -0.188, "zero-point_shift_of_the_gap_at_a_fixed_lattice_with_r²SCAN's_phonons_in_meV": -44, "shift_of_the_gap_at_300_K_at_a_fixed_lattice_with_r²SCAN's_phonons_in_meV": -77, "band_gap_at_300_K_with_r²SCAN's_phonons_in_eV": 0.43, "Fröhlich_coupling_α_of_the_more_strongly_coupled_carrier_with_r²SCAN's_phonons": 0.3}, "notes_on_the_results": {"notes": ["The gap with temperature, by the non-adiabatic theory of Allen, Heine and Cardona in VASP, with r²SCAN's electrons and harmonic phonons in the ground state's own cell. Between the ground state's band edges this calculation has a gap of 0.49 eV.", "At a fixed lattice, zero-point motion moves the valence edge (at a point near k = (0.41, 0, 0)) by +43 meV and the conduction edge (at Γ) by −1, and so the gap by −44. At 300 K these are +84, +7 and −77 meV.", "For comparison, the long-range field of polar phonons alone would bind a hole by 10 meV (α = 0.28, with ⟨√m⟩² = 1.2 electron masses), and an electron by 5 meV (α = 0.14, with ⟨√m⟩² = 0.32 electron masses). That is Fröhlich's αħω, with ε∞ = 16.4, ε₀ = 20.8 and a mean polar phonon of 35 meV. The Born charges and ε∞ are by perturbation theory in our DFT code, with r²SCAN.", "The phonons' mean energy is 26 meV. The atoms' root mean square displacements along one axis at 0 and 300 K are, in pm: Se 3.4 and 5.7; Ru 3.0 and 5.2.", "The thermal expansion is by the quasi-harmonic approximation to first order, in the learned potential PET-OMAD, on a structure that the potential relaxed and DFT didn't. Put on the ground state's own cell, it changes the volume by +0.42% at 0 K and +0.88% at 300 K. In r²SCAN that moves the gap by +3 and +6 meV, with a slope of +0.016 meV/K near 300 K. A second learned potential, PET-MAD, gives its own expansion, likewise of a structure that it relaxed, by which the gap in r²SCAN moves by +2 and +5 meV, with a slope of +0.015 meV/K. Such potentials' expansions are typically 10 to 20% off measurement.", "In all, the gap lies −41 meV from the static crystal's at 0 K, and −71 meV at 300 K. Near 300 K it changes by −0.172 meV/K: −0.188 by vibrations and +0.016 by expansion. With r²SCAN's static gap of 0.50 eV, that leaves 0.43 eV at 300 K.", "The phonons were calculated in one supercell, of 48 atoms and with one wave vector for its electrons, and interpolated to a mesh of 12×12×12, with a correction for longer polar waves. Halving that mesh moves the shifts at 0 and 300 K by 4 and 3 meV, and the slope by 0.00 meV/K. The valence edge's shift was taken 0.08 Å⁻¹ from it, at the nearest point that the sums' meshes hold, which makes it less sure."], "on_the_method": {"caveats": ["A second learned potential, PET-MAD, gives its own expansion, likewise of a structure that it relaxed, by which the gap in r²SCAN moves by +2 and +5 meV, with a slope of +0.015 meV/K. Such potentials' expansions are typically 10 to 20% off measurement."]}}, "run_times": {"this_calculation": ["Our DFT code, r²SCAN single point, 8 runs (12 atoms): from 7 s (108 k-points) to 10 s (250 k-points) on 4 vCPUs (Intel Xeon), summing to 76 s.", "Our DFT code, r²SCAN DFPT permittivity and Born charges with their ground state (12 atoms, 108 k-points, 108-point k-mesh for the density and further k-points of its own for the field's response): 21 s on 16 vCPUs (AMD EPYC).", "The learned potential PET-OMAD, relaxation, and quasi-harmonic phonons in supercells (12-atom unit cell): 58 s on 4 vCPUs (Intel Xeon).", "Our DFT code, r²SCAN single point with band energies, 8 runs (12 atoms): from 6 s (108 k-points, bands at 1 k-point) to 11 s (108 k-points, bands at 32 k-points) on 4 vCPUs (Intel Xeon), summing to 80 s.", "The learned potential PET-MAD, relaxation, and quasi-harmonic phonons in supercells (12-atom unit cell): 58 s on 4 vCPUs (Intel Xeon)."]}}